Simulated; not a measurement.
{"formula": "CuPS4", "space_group": "C2/c", "property": "lattice thermal conductivity", "of": {"temperature_K": 600}, "method": {"name": "the phonons' Boltzmann equation with three-phonon, four-phonon and isotope scattering, and wave-like tunnelling between branches, on forces from r²SCAN+rVV10", "program": "The DFT code, phono3py 4.13 and FourPhonon 1.3, with our own scripts for the force constants", "known_error": "In our tests near 300 K, some in PBEsol, crystals that were too anharmonic for this method or had imaginary modes came out at 0.3 to 4 times the measured value."}, "notes": ["The crystal is taken as perfectly ordered, and any mixing of its elements on one kind of site, as in a solid solution, would usually lower the conductivity, and greatly if their masses differ widely.", "An element's sites are numbered in the order in which the structure lists them.", "Wavevectors q are in the reciprocal axes of the conventional cell.", "The remaining notes are on the crystal's structure and ground state.", "r²SCAN+rVV10 puts Cu's and Ag's filled d levels too high, so such a compound's gap is typically 0.6 to 1.1 eV too narrow, and can close."], "caution": "Some of these results are doubtful; see the notes after them.", "values": {"conductivity_W_per_m_K": null}, "structure": {"cell": {"a": 12.118, "b": 8.934, "c": 5.573, "beta": 106.93}, "sites": [["Cu", "4c", 0.25, 0.25, 0], ["P", "4e", 0, 0.7483, 0.25], ["S", "8f", 0.0986, 0.3687, 0.0508], ["S", "8f", 0.1305, 0.1342, 0.6752]], "relaxed_in": "r²SCAN+rVV10", "starting_structure": "a calculated one from the Alexandria database"}, "ground_state": {"method": "r²SCAN+rVV10", "program": "dft", "energy_above_hull_meV_per_atom": 51, "magnetic_order": "none"}, "notes_on_the_results": {"notes": ["The conductivity isn't settled, since at 600 K the calculated widths of its phonons are on average 11.5% of their frequencies, and we trust this perturbation theory only up to 8%. Without four-phonon scattering, whose calculated rates are unsure once they are so high, the mean width would be 3.5%. The fitted force constants give no imaginary phonon.", "Much of the heat would pass by tunnelling between modes, which this method overestimates in a crystal of weakly bound layers, chains or molecules. The solution itself came to 1.27 W/(m K), as a mean over directions. That and the figures below may be far off, and count as no values. In our tests, crystals that were too anharmonic mostly came out at 0.4 to 0.9 times their measured conductivities, but CuI at 4 times. The force constants were fitted to the forces in 118 randomly displaced supercells, with Born charges found by perturbation theory with r²SCAN.", "By direction, the solution came to 2.58 W/(m K) along a, 0.31 along b and 0.41 along c, and its principal values are 0.31, 0.32 and 3.17. The lowest lies along b. The lowest isn't settled, since much of it is tunnelling between modes, which this method overestimates across weakly bound layers or chains. The middle principal value, 0.32, may be too high, since 50% of it is tunnelling between modes, which this method overestimates across weakly bound chains or molecules.", "The heat capacity is 1.64 MJ/(m³ K). In displacements as large as classical thermal motion's, the cubic forces are 25% of the harmonic ones. The strongest bonds set that figure, which says little of a loosely held atom. Over all the modes, most of which carry little heat, the phonons' widths are on average 11.5% of their frequencies, and would be 3.5% without four-phonon scattering. Four-phonon collisions make 34% of the scattering of those that carry the heat.", "Half of the heat is carried by phonons below 79 cm⁻¹, and nine tenths below 221, in a spectrum that reaches 628 and whose widest gap runs from 433 to 545. Half is carried by free paths of over 4.3 nm, in modes that hold 2.5% of the heat capacity. Half is carried by phonons that are faster than 4.0 km/s, and half by those that live longer than 1.2 ps. These medians follow whichever modes still carry the heat, so more scattering can raise them.", "By frequency, in steps of 25 cm⁻¹ from zero, the shares of the heat are 22, 23, 5, 7, 4, 11, 10, 1, 9 and 7%, with 2% above 250. By branch, counted from the lowest at each wavevector, the first 6 carry 13, 12, 19, 2, 1 and 1%, and the other 30 together 52%.", "These are the 8 modes with the largest shares of the heat on this mesh of 770 wavevectors, each with its number of equivalent wavevectors, its frequency, speed and lifetime, and their joint share: branch 3 at q = (0, 0, 1/11), ×2, 19 cm⁻¹, 6.7 km/s, 12 ps, 3.8%; branch 3 at q = (1/5, 0, −1/11), ×2, 26 cm⁻¹, 7.1 km/s, 7.7 ps, 2.9%; branch 3 at q = (1/5, 1/7, −1/11), ×4, 26 cm⁻¹, 6.3 km/s, 5.6 ps, 2.8%; branch 3 at q = (1/5, 1/7, 0), ×4, 43 cm⁻¹, 7.2 km/s, 2.2 ps, 1.4%; branch 2 at q = (0, 2/7, 1/11), ×4, 20 cm⁻¹, 6.0 km/s, 3.7 ps, 1.3%; branch 3 at q = (1/5, 2/7, 0), ×4, 43 cm⁻¹, 6.8 km/s, 2.2 ps, 1.0%; branch 1 at q = (0, 4/7, 1/11), ×4, 19 cm⁻¹, 6.2 km/s, 2.3 ps, 0.8%; branch 1 at q = (0, 3/7, 1/11), ×4, 20 cm⁻¹, 5.8 km/s, 2.6 ps, 0.8%. The modes nearest Γ also stand for the longer waves that the mesh misses, so their shares, and those of the lowest frequencies, depend on the mesh. The four-phonon rates are sampled at random, so the lifetime and share of a mode that is scattered mostly that way can be far off.", "It would be 69% higher without four-phonon scattering, the same with one isotope of each element, and 4% lower by relaxation times, which treat every collision as resisting the flow. The rise without four-phonon scattering is more than those collisions' share suggests, partly since it rests on modes with little other scattering, which are sampled coarsely. Tunnelling between modes gives 23% of it, or 0.30 W/(m K), which is left out of the shares of the heat above. Our own correction for the longest sound waves, which phono3py's mesh samples poorly, gives 5% of the conductivity. In grains of 100 nm, whose walls scatter every phonon, it is 1.18 W/(m K), or 93% as much. That includes 0.30 W/(m K) of tunnelling, which was calculated again with the walls' scattering added to the modes' widths. Of the heat in those grains, tunnelling aside, half is carried below 89 cm⁻¹ and nine tenths below 222, and the lowest three branches carry 41%. Tunnelling isn't calculated again for the mean values without four-phonon scattering and with one isotope of each element, but is held at 0.30 W/(m K).", "By the fitted force constants, the lowest optical mode at Γ is 61 cm⁻¹, with 92% of its kinetic energy on S (84% on S2); and the lowest mode of the waves that double the cell, at the zone-boundary point q = (1, 0, 0), is 1 cm⁻¹, moving the atoms mostly along a, with 58% of its kinetic energy on S (34% on S2 and 23% on S1), 29% on Cu and 14% on P. Under 40 cm⁻¹ the fit can be off by tens of cm⁻¹, and can hide a weak instability. A mode can be low because its atoms are heavy, so these shares needn't show which atom is held most loosely.", "At 600 K its phonons are strongly damped. Heat then also shifts their frequencies, which is left out, and can change the value by a third or more.", "Its harmonic spectrum, by frozen waves, leaves it unsettled whether any mode is imaginary. The lowest came out at 8i cm⁻¹ at the zone-boundary point q = (1, 0, 0).", "The remaining notes are on the crystal's structure and ground state.", "The crystal's relaxation began in space group P-1 with 12 atoms in the primitive cell, and ended within 0.03 Å of the higher symmetry of space group C2/c.", "Learned potentials relaxed some other structures of this formula and put them higher, and DFT didn't calculate them, so one may still be lower."]}, "run_times": {"this_property": ["Drawing of randomly displaced supercells: 2 s on 4 vCPUs (AMD EPYC).", "r²SCAN+rVV10 single point, 122 runs: from 8 s (36 atoms, 2×2×2 k-mesh) to 25 s (60 atoms, 9 k-points) on 16 vCPUs, summing to 25 min.", "r²SCAN DFPT permittivity and Born charges with their ground state (12 atoms, 80 k-points, further k-points of its own for the field's response): 27 s on 16 vCPUs (AMD EPYC).", "phono3py and FourPhonon, phonon Boltzmann transport with three-phonon scattering and randomly sampled four-phonon processes, after a fit of force constants to given forces (12 atoms, 770 three-phonon q-points): 4.8 min on 16 vCPUs (Intel Xeon).", "Together these used 8.1 vCPU-hours."]}}